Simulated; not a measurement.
{"formula": "BaSiO3", "space_group": "C2/c", "property": "lattice thermal conductivity", "of": {"temperature_K": 300}, "method": {"name": "the phonons' Boltzmann equation with three-phonon, four-phonon and isotope scattering, and wave-like tunnelling between branches, on forces from r²SCAN", "program": "The DFT code, phono3py 4.13 and FourPhonon 1.3, with our own scripts for the force constants", "known_error": "In our test of r²SCAN near 300 K on 44 crystals that are bonded in three dimensions, it lay typically 13% above single crystals' measured values and 50% above polycrystals', and one in ten was off by a factor of 2."}, "notes": ["The crystal is taken as perfectly ordered, and any mixing of its elements on one kind of site, as in a solid solution, would usually lower the conductivity, and greatly if their masses differ widely.", "The conductivity is a mean over directions, for the perfect lattice as it is at 0 K, whether or not that survives to this temperature.", "The force constants were fitted to the forces in 70 randomly displaced supercells, with Born charges found by perturbation theory with r²SCAN.", "The strongest bonds set the cubic forces' share, which says little of a loosely held atom.", "The carriers' medians are weighted by the heat that each mode carries, and that of the free path needn't be the product of the other two. These medians follow whichever modes still carry the heat, so more scattering can raise them.", "Branches are counted from the lowest at each wavevector.", "The phonons' mesh has 90 wavevectors, and a listed mode's share of the heat is that of all its equivalent wavevectors together. The modes nearest Γ also stand for the longer waves that the mesh misses, so their shares, and those of the lowest frequencies, depend on the mesh.", "Tunnelling between branches is in the conductivity, and is left out of the shares of the heat and of the medians.", "An element's sites are numbered in the order in which the structure lists them.", "Wavevectors q are in the reciprocal axes of the conventional cell.", "The remaining notes are on the crystal's structure and ground state.", "The gap in r²SCAN is typically 20 to 30% too narrow, by our tests."], "structure": {"cell": {"a": 7.499, "b": 13.004, "c": 21.064, "beta": 90.51}, "sites": [["Ba", "4a", 0, 0, 0], ["Ba", "4e", 0, 0.0074, 0.25], ["Ba", "4e", 0, 0.3308, 0.25], ["Ba", "4e", 0, 0.6567, 0.25], ["Ba", "8f", 0.0136, 0.3371, 0.5004], ["Si", "8f", 0.0734, 0.1682, 0.6267], ["Si", "8f", 0.2139, 0.2122, 0.1233], ["Si", "8f", 0.2143, 0.4511, 0.125], ["O", "8f", 0.0646, 0.0666, 0.874], ["O", "8f", 0.0646, 0.2697, 0.8749], ["O", "8f", 0.1304, 0.3319, 0.124], ["O", "8f", 0.1618, 0.1607, 0.1896], ["O", "8f", 0.1631, 0.1619, 0.0565], ["O", "8f", 0.1621, 0.4981, 0.6912], ["O", "8f", 0.1639, 0.4967, 0.5586], ["O", "8f", 0.1761, 0.1673, 0.5605], ["O", "8f", 0.175, 0.1689, 0.6936]], "relaxed_in": "r²SCAN", "starting_structure": "a calculated one from the Alexandria database"}, "values": {"conductivity_W_per_m_K": 2.5, "conductivity_by_axis_W_per_m_K": {"a": 2.5, "b": 2.3, "c": 2.8}, "principal_conductivities_W_per_m_K": [2.3, 2.4, 2.9], "isotopically_pure_conductivity_W_per_m_K": 2.5, "conductivity_in_100_nm_grains_W_per_m_K": 1.7, "conductivity_by_axis_within_one_100_nm_grain_W_per_m_K": {"a": 1.7, "b": 1.6, "c": 1.9}, "frequency_below_which_heat_is_carried_in_100_nm_grains_cm-1": {"50%": 52, "90%": 127}, "percent_of_heat_by_the_lowest_three_branches_in_100_nm_grains": 50, "lattice_thermal_diffusivity_mm2_per_s": 1.5, "isochoric_heat_capacity_MJ_per_m3_K": 1.72, "heat_carriers": {"median_free_path_nm": 47, "median_speed_km_per_s": 2.5, "median_lifetime_ps": 17, "percent_of_heat_capacity_that_carries_half_the_heat": 0.57}, "frequency_below_which_heat_is_carried_cm-1": {"50%": 42, "90%": 94}, "percent_of_heat_by_frequency_cm-1": {"0 to 40": 44, "40 to 60": 34, "60 to 80": 10, "80 to 100": 3, "100 to 120": 2, "120 to 140": 1, "140 to 160": 1, "160 to 180": 0, "180 to 200": 0, "over 200": 5}, "percent_of_heat_by_branch": {"1": 25, "2": 17, "3": 21, "4": 5, "5": 8, "6": 2, "7 to 180": 24}, "modes_that_carry_the_most_heat": [{"branch": 3, "at": "q = (0, 0, 1/3)", "equivalent_wavevectors": 2, "frequency_cm-1": 30, "speed_km_per_s": 5.5, "lifetime_ps": 45, "percent_of_heat": 6.1}, {"branch": 3, "at": "q = (1/5, 0, 0)", "equivalent_wavevectors": 2, "frequency_cm-1": 42, "speed_km_per_s": 4.5, "lifetime_ps": 21, "percent_of_heat": 3.8}, {"branch": 3, "at": "q = (0, 1/3, 0)", "equivalent_wavevectors": 2, "frequency_cm-1": 41, "speed_km_per_s": 4.5, "lifetime_ps": 21, "percent_of_heat": 3.7}, {"branch": 1, "at": "q = (0, 1/3, 1/3)", "equivalent_wavevectors": 4, "frequency_cm-1": 26, "speed_km_per_s": 2.5, "lifetime_ps": 39, "percent_of_heat": 3.4}, {"branch": 1, "at": "q = (1/5, 0, 0)", "equivalent_wavevectors": 2, "frequency_cm-1": 22, "speed_km_per_s": 2.4, "lifetime_ps": 57, "percent_of_heat": 3.1}, {"branch": 5, "at": "q = (0, 1/3, 1/3)", "equivalent_wavevectors": 4, "frequency_cm-1": 52, "speed_km_per_s": 4.7, "lifetime_ps": 10, "percent_of_heat": 3.0}, {"branch": 1, "at": "q = (0, 1/3, 0)", "equivalent_wavevectors": 2, "frequency_cm-1": 22, "speed_km_per_s": 2.5, "lifetime_ps": 54, "percent_of_heat": 2.8}, {"branch": 2, "at": "q = (0, 1/3, 1/3)", "equivalent_wavevectors": 4, "frequency_cm-1": 28, "speed_km_per_s": 2.6, "lifetime_ps": 25, "percent_of_heat": 2.4}], "heat_capacity_weighted_anharmonic_linewidth_percent_of_frequency": 2.1, "cubic_forces_at_classical_thermal_displacements_percent_of_harmonic": 14, "four_phonon_percent_of_heat_carrying_phonons_scattering": 5, "tunnelling_percent_of_conductivity": 11}, "ground_state": {"method": "r²SCAN", "program": "dft", "energy_above_hull_meV_per_atom": 0, "magnetic_order": "none"}, "notes_on_the_results": {"notes": ["The direction of the lowest principal value lies along b.", "The conductivity would be 6% higher without four-phonon scattering, and unchanged in the relaxation-time approximation.", "Our own correction for the longest sound waves, which phono3py's mesh samples poorly, gives 17% of the conductivity.", "The grains' walls are taken to scatter every phonon. The conductivity in grains includes 0.27 W/(m K) of tunnelling, which was calculated again with the walls' scattering added to the modes' widths. The values by axis within one grain include tunnelling.", "Tunnelling isn't calculated again for the mean values without four-phonon scattering and with one isotope of each element, but is held at 0.27 W/(m K).", "By the fitted force constants, the lowest optical mode at Γ is 45 cm⁻¹, moving the atoms mostly along a, with 76% of its kinetic energy on Ba (26% on Ba4 and 26% on Ba2) and 16% on O; and the lowest mode of the waves that double the cell, at q = (0, 0, 1/2), is 25 cm⁻¹, with 67% of its kinetic energy on Ba (23% on Ba5 and 13% on Ba2), 21% on O and 12% on Si. Under 40 cm⁻¹ the fit can be off by tens of cm⁻¹, and can hide a weak instability. A mode can be low because its atoms are heavy, so these shares needn't show which atom is held most loosely.", "A separate calculation of its harmonic spectrum, by frozen waves, found no imaginary mode at its own wavevectors."]}, "run_times": {"this_property": ["Drawing of randomly displaced supercells: 12 s on 4 vCPUs (Intel Xeon).", "r²SCAN single point, 74 runs: from 13 s (180 atoms, 2 k-points) to 1.8 min (300 atoms, 2 k-points) on 16 vCPUs, summing to 52 min.", "r²SCAN DFPT permittivity and Born charges with their ground state (60 atoms, 9 k-points, further k-points of its own for the field's response): 37 s on 16 vCPUs (AMD EPYC).", "phono3py and FourPhonon, phonon Boltzmann transport with three-phonon scattering and randomly sampled four-phonon processes, after a fit of force constants to given forces (60 atoms, 90 three-phonon q-points): 34 min on 32 vCPUs (AMD EPYC).", "Together these used 32 vCPU-hours."]}}